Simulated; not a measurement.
{"formula": "TlZnVF6", "space_group": "Imma", "property": "magnetic ground state among collinear orders", "method": {"name": "r²SCAN+U (U = 1 eV on V)", "program": "dft", "known_error": "On oxides and halides with a U in our tests, it told rightly whether a magnet has a net moment or is an antiferromagnet in 158 of 184, missed measured ordered moments by 0.3 μB on average, and gave an order to 10 of 11 that really have none. Its competing phases and elements may have used any of our builds. Put on one zero, their energies agreed within 0.13 meV per atom in nine of ten, but about one magnetic run in fifty ended in another state."}, "notes": ["The moments are spins alone, and a site's is that within a sphere whose radius is about 0.4 of its atom's shortest bond.", "The values with spin–orbit coupling rest on a further run, with no atom moved and the spins started along c. All the others leave it out.", "In our tests on five chlorides and bromides, the gap in r²SCAN with a U was up to 1.5 eV too narrow. We have tested no fluoride, whose gap may be several eV too narrow."], "caution": "Some of these results are doubtful; see the notes after them.", "values": {"magnetic_order": "antiferromagnetic", "kind_of_order_is_decided_in_this_method": true, "net_moment_μB_per_formula_unit": 0.0, "site_moments_μB": {"V": [1.52, -1.52]}, "with_spin_orbit": {"sizes_of_spin_moments_μB": {"V": 1.52}}, "without_it_on_the_same_k_points": {"sizes_of_spin_moments_μB": {"V": 1.52}}, "list_of_orders": [{"order": "the ground state's order (spins opposed in all of the V–V pairs at 3.73 Å, all at 6.31 Å and none at 7.19 Å)", "energy_meV_per_magnetic_atom": -1.6}, {"order": "spins opposed in all of the V–V pairs at 3.73 Å, half at 6.31 Å and all at 7.19 Å", "energy_meV_per_magnetic_atom": -1.6}, {"order": "spins opposed in all of the V–V pairs at 3.73 Å, none at 6.31 Å and none at 7.19 Å", "energy_meV_per_magnetic_atom": -1.6}, {"order": "spins opposed in half of the V–V pairs at 3.73 Å, half at 6.31 Å and none at 7.19 Å", "energy_meV_per_magnetic_atom": -0.8}, {"order": "parallel spins", "energy_meV_per_magnetic_atom": 0}]}, "structure": {"cell": {"a": 7.184, "b": 7.465, "c": 10.368}, "sites": [["Tl", "4e", 0, 0.25, 0.5876], ["Zn", "4c", 0.25, 0.25, 0.25], ["V", "4a", 0, 0, 0], ["F", "4e", 0, 0.25, 0.3295], ["F", "4e", 0, 0.25, 0.9367], ["F", "16j", 0.1927, 0.0507, 0.1222]], "relaxed_in": "r²SCAN+U (U = 1 eV on V)", "starting_structure": "a calculated one from the Alexandria database"}, "ground_state": {"method": "r²SCAN+U", "program": "dft", "energy_above_hull_meV_per_atom": 14}, "notes_on_the_results": {"notes": ["By their coarse meshes of k-points, the list's energies can be several meV off.", "Spins are opposed in all of the V–V pairs at 3.73 Å. The spins form alternating (011) layers, 3.0 Å apart. The pairs that F bridges at over 140° are V–F–V at 3.73 Å (141°), all opposed.", "This is the lowest state found from ten collinear starts. The list's distances and energies, per V, are from rougher runs with fewer k-points, on the structure relaxed from parallel spins. With the two compared states relaxed and with the full k-points, this state lies 1.7 meV per V below parallel spins. The list leaves out further states, from −0.8 up.", "The electrons with a U may settle in several states, and this is the lowest that a search found in this cell."]}}